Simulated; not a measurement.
{"formula": "VO2", "space_group": "P-1", "property": "dielectric response", "method": {"name": "r²SCAN+U (U = 1 eV on V) finite displacements for the vibrations and the Born charges, by forces and Berry phases, and HSE06 perturbation theory for the electronic permittivity, at 0 K, in its magnetic order", "program": "dft", "known_error": "In our tests of this method on magnetic insulators in which HSE06 gave a value, most of them with a U, the electronic permittivity was typically 5% from the measured one (12 crystals, whose mean errors reached 10%), and the static one typically 7% (15, many measured at room temperature, whose mean errors reached 21%)."}, "notes": ["Perturbation theory here doesn't take r²SCAN with spin, so the electronic permittivity is HSE06's, on the same structure.", "The indices and the reflectance, at normal incidence, hold well below the gap and above the vibrations, and the polarisability is by Clausius and Mossotti's relation. A single permittivity is a mean over directions, and the single index and the reflectance follow from the mean electronic permittivity. The principal indices are listed lowest first, and the birefringence is their spread.", "Tensors have x along a and y in the plane of a and b, and a Born tensor is that of the atom at its site's listed position, with a row for each direction of the field. An element's sites are numbered in the structure's order.", "The listed frequencies are harmonic, at Γ and transverse, with each degenerate set given once. Stability away from Γ wasn't calculated.", "The remaining notes are on the crystal's structure and ground state.", "In our tests on oxides, the gap in r²SCAN with a U missed measured ones by 0.5 eV on average, and was about as often too wide as too narrow.", "r²SCAN+U can choose the wrong magnetic order, or give one to a crystal that really has none."], "caution": "Some of these results are doubtful; see the notes after them.", "values": {"static_permittivity": 11.3, "electronic_permittivity": 5.0, "ionic_permittivity": 6.33, "refractive_index": 2.24, "principal_refractive_indices": [2.093, 2.217, 2.39], "birefringence": 0.297, "reflectance_below_the_gap": 0.146, "electronic_polarisability_Å3_per_formula_unit": 4.81, "static_permittivity_tensor": [[11.5, -0.37, -1.7], [-0.37, 7.59, 0.62], [-1.7, 0.62, 14.9]], "electronic_permittivity_tensor": [[4.94, -0.12, -0.18], [-0.12, 4.41, 0.09], [-0.18, 0.09, 5.66]], "born_charges_e": [{"site": "V1", "mean": 3.97, "tensor": [[3.79, 0.55, -0.36], [0.25, 3.16, 0.54], [0, -0.27, 4.96]]}, {"site": "V2", "mean": 4.39, "tensor": [[4.69, -0.47, -0.29], [-0.42, 3.53, -0.3], [-0.04, 0.36, 4.94]]}, {"site": "O1", "mean": -2.3, "tensor": [[-2.19, 0.61, -1.26], [0.88, -2.35, 0.6], [-1.47, 0.51, -2.35]]}, {"site": "O2", "mean": -1.61, "tensor": [[-1.76, -1.25, -0.14], [-1.17, -2.14, -0.16], [-0.42, -0.22, -0.92]]}, {"site": "O3", "mean": -2.41, "tensor": [[-3.66, 0.69, 1.67], [0.56, -1.26, -0.29], [1.66, 0.28, -2.32]]}, {"site": "O4", "mean": -2.04, "tensor": [[-0.87, -0.11, 0.39], [-0.09, -0.95, -0.38], [0.26, -0.65, -4.32]]}], "infrared_active_frequencies_cm-1": [227, 248, 250, 287, 323, 341, 365, 403, 429, 458, 488, 662, 708, 837, 879], "permittivity_that_each_adds": [0.17, 0.89, 0.18, 0.06, 0.49, 0.06, 0.28, 0.88, 0.51, 0.35, 0.33, 0.94, 0.76, 0.2, 0.24], "other_optical_frequencies_cm-1": [140, 159, 178, 203, 226, 254, 289, 343, 352, 388, 410, 428, 443, 465, 693, 742, 801, 871], "highest_polar_longitudinal_frequency_cm-1": 967}, "measured": ["Measured on VO2 (P21/c): electronic permittivity 9.7.", "Measured on VO2 (P21/c): electronic permittivity 12 (295 K, infrared micro-transmission).", "Measured on VO2 (low-temperature phase, P21/c): highest zone-centre phonon 710 cm⁻¹ (infrared-active, E perpendicular to a_m, infrared spectroscopy).", "Measured on VO2 (P21/c): refractive index 2.51 (at 630 nm).", "Measured on VO2 (P21/c): refractive index 2.76 (at 3400 nm).", "Measured on VO2 (monoclinic, P21/c): static permittivity 30 (low-temperature insulating phase, approximate)."], "structure": {"cell": {"a": 4.871, "b": 5.202, "c": 5.893, "alpha": 90.4, "beta": 72.68, "gamma": 81.96}, "sites": [["V", "2i", 0.0187, 0.2447, 0.3624], ["V", "2i", 0.36, 0.1929, 0.7783], ["O", "2i", 0.2098, 0.3853, 0.5842], ["O", "2i", 0.2324, 0.9114, 0.7907], ["O", "2i", 0.2593, 0.8814, 0.3419], ["O", "2i", 0.2585, 0.3275, 0.0594]], "relaxed_in": "r²SCAN+U (U = 1 eV on V)", "starting_structure": "a calculated one from the Alexandria database"}, "ground_state": {"method": "r²SCAN+U", "program": "dft", "energy_above_hull_meV_per_atom": 30, "magnetic_order": "antiferromagnetic"}, "notes_on_the_results": {"notes": ["Of the 6.33 that the ions add to the mean permittivity, 0.94 comes from the vibration at 662 cm⁻¹ (kinetic energy 67% O and 33% V), 0.89 from that at 248 cm⁻¹ (53% V and 47% O) and 0.88 from that at 403 cm⁻¹ (68% O and 32% V). The lowest vibration that adds 0.1 or more is at 227 cm⁻¹ (66% O and 34% V), and adds 0.17. The polar vibrations' mean frequency, weighted by what each adds and taken over inverse squares, is 379 cm⁻¹.", "The lowest optical vibration's kinetic energy is 58% O and 42% V, and the highest one's 77% O and 23% V.", "Where the gap without exact exchange is narrow or closed, as it is here, HSE06's electronic permittivity can be far off.", "The structure's symmetry forbids piezoelectricity.", "For comparison, the crystal was relaxed again and calculated wholly in PBEsol, with a U of 2.4 eV on V. Its volume there is 0.2% smaller. Its gap on the k-mesh is then 1.14 eV. That gives a mean electronic permittivity of 6.60 and a static one of 12.9, with the lowest vibration at 132 cm⁻¹. That relaxation, and any run in PBEsol with phonons or Berry phases, count in this record's times, but not in its values.", "The remaining notes are on the crystal's structure and ground state.", "The crystal lies 30 meV per atom above another structure of this formula, one from our own calculations in space group P2_1/c.", "Another structure of this formula, a measured one (COD 3000344) in space group P2_1/c, lies 21 meV per atom below the crystal."]}, "run_times": {"this_property": ["r²SCAN+U finite-difference Γ-point phonons with their ground state (24 atoms, 96 k-points, spin-polarised): 83 min on 16 vCPUs (Intel Xeon).", "r²SCAN+U single point with Berry-phase polarisation, 37 runs (24 atoms, 224 k-points, spin-polarised): 65 s to 4.5 min each on 16 vCPUs, summing to 92 min.", "HSE06 single point (24 atoms, 32 k-points, spin-polarised): 23 min on 16 vCPUs (Intel Xeon).", "HSE06 DFPT permittivity and Born charges with their ground state (24 atoms, 32 k-points, further k-points of its own for the field's response, spin-polarised): 6.7 min on 32 vCPUs (AMD EPYC).", "PBEsol+U single point, 4 runs (24 atoms, spin-polarised): from 15 s (24 k-points, light settings) to 55 s (36 k-points) on 4 vCPUs (Intel Xeon), summing to 2.1 min.", "PBEsol+U single point (24 atoms, 160 k-points, spin-polarised): 14 s on 16 vCPUs (AMD EPYC).", "PBEsol+U search for the lowest filling of the orbitals, 2 runs (24 atoms, 12 k-points, spin-polarised, light settings): 13 s to 2.3 min each on 4 vCPUs (Intel Xeon).", "PBEsol+U relaxation (24 atoms, 36 k-points, spin-polarised, 6 steps): 22 s on 16 vCPUs (Intel Xeon).", "PBEsol+U single point with band energies, 3 runs (24 atoms, 160 k-points, spin-polarised): from 34 s (bands at 39 k-points) to 91 s (bands at 132 k-points) on 16 vCPUs (Intel Xeon), summing to 2.7 min.", "PBEsol+U DFPT Γ-point phonons, permittivity and Born charges with their ground state (24 atoms, 96 k-points, further k-points of its own for the field's response, spin-polarised): 11 min on 16 vCPUs (Intel Xeon).", "Together these used 60 vCPU-hours."]}}